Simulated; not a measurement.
{"formula": "Hf3NbMn8", "space_group": "P3m1", "property": "Bader charges", "method": {"name": "r²SCAN, with Bader's analysis of the density", "program": "our DFT code", "known_error": "In our tests on over 100 crystals, our DFT code's and VASP's mean charges of an element differed by 0.01 e in the median, and by about 0.3 e at most, in perchlorates, where our DFT code's match a calculation with all the electrons."}, "notes": ["Sites are numbered by element in the order of the structure's list, and are given only where an element's atoms differ by 0.05 e or more.", "A Bader charge is not an oxidation state: in a salt it's usually smaller, and in an alloy it also counts how the atoms share the space.", "Our own script averages the atoms' charges, and gives any maximum of the density on a bond between two like atoms of a non-metal or metalloid to those atoms.", "Electrons between the atoms, as in an electride, count as an atom's unless the density has a maximum there.", "The values leave out spin–orbit coupling.", "The remaining notes are on the crystal's structure and ground state.", "A non-collinear magnetic order, of which none was calculated, may be lower.", "r²SCAN can give a metal moments that are too large, or that the real one lacks, and can choose the wrong order.", "r²SCAN's large moments on Mn made several metals' volumes over 5% too large in our tests."], "caution": "The crystal's structure or ground state is in some doubt; see the notes after the results.", "values": {"mean_charges_e": {"Hf": 1.19, "Nb": 0.43, "Mn": -0.5}, "charges_of_unlike_sites_e": {"Hf1": 1.22, "Hf2": 1.15, "Hf3": 1.19, "Mn1": -0.58, "Mn2": -0.44, "Mn3": -0.52, "Mn4": -0.48}, "mean_basin_volumes_Å3": {"Hf": 15.5, "Nb": 17.8, "Mn": 15.4}}, "structure": {"cell": {"a": 5.132, "c": 8.211}, "sites": [["Hf", "1a", 0, 0, 0], ["Hf", "1a", 0, 0, 0.367], ["Hf", "1b", "1/3", "2/3", 0.5059], ["Nb", "1b", "1/3", "2/3", 0.865], ["Mn", "1c", "2/3", "1/3", 0.4355], ["Mn", "1c", "2/3", "1/3", 0.9346], ["Mn", "3d", 0.4954, 0.5046, 0.1831], ["Mn", "3d", 0.8373, 0.1627, 0.6867]], "relaxed_in": "r²SCAN", "starting_structure": "a calculated one, made by putting other elements into a structure from the Materials Project or the Crystallography Open Database and relaxing it with the learned potential PET-OMat"}, "ground_state": {"method": "r²SCAN", "program": "our DFT code", "energy_above_hull_meV_per_atom": 0, "magnetic_order": "antiferromagnetic"}, "notes_on_the_results": {"notes": ["The remaining notes are on the crystal's structure and ground state.", "In its magnetic order, a distortion strains the crystal by up to 1.2% and shifts atoms by up to 0.09 Å, which is averaged out in the structure that is given."]}, "run_times": {"this_property": ["Our DFT code, r²SCAN single point with Bader charges (24 atoms, 224 k-points, spin-polarised): 3.6 min on 16 vCPUs (AMD EPYC)."]}}